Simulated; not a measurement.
{"formula": "W2MoS6", "space_group": "P-6m2", "property": "Raman spectrum", "method": {"name": "harmonic modes at Γ, from force constants by displacements in r²SCAN+rVV10, and Born charges and Raman tensors by perturbation theory in r²SCAN, with Placzek's formula for a powder's areas at 532 nm and 300 K, off resonance", "program": "The DFT code, with our own scripts for the modes, their symmetries and their areas", "known_error": "In our tests on 40 insulators, half of 110 measured Raman lines were met within 1.4%, and nine in ten within 7%; the line of largest area was the one that is measured strongest in 8 of 10 crystals (whose spectra we took from memory), and no efficiency was set against a measured one."}, "notes": ["Strongest means of largest area. Widths aren't calculated, and a narrow line may stand taller.", "Only a few kinds of bond are examined in naming a mode's motion, so it may also stretch others.", "Polar modes are given at their transverse frequencies, with only the Raman area that is scattered within about 15 cm⁻¹ of those. Their longitudinal and oblique waves scatter at other frequencies, and are left out of the lines, the total and the shares.", "Stability away from Γ wasn't calculated.", "The values leave out spin–orbit coupling."], "caution": "Some of these results are doubtful; see the notes after them.", "values": {"lines_allowed_by_symmetry": 12, "strongest_line_cm-1": 356, "strongest_line_percent_of_area": 40, "strongest_line_efficiency_1e-9_per_cm_per_sr": 1200, "total_efficiency_1e-9_per_cm_per_sr": 3100, "lines": [{"frequency_cm-1": 4, "symmetry": "E″", "area_percent_of_strongest": null, "kinetic_energy_and_motion": "W 74%, S 26%"}, {"frequency_cm-1": 25, "symmetry": "E′", "area_percent_of_strongest": null, "kinetic_energy_and_motion": "Mo 45%, S 36%, W 18%"}, {"frequency_cm-1": 33, "symmetry": "A1′", "area_percent_of_strongest": null, "kinetic_energy_and_motion": "W 75%, S 25%"}, {"frequency_cm-1": 286, "symmetry": "E″", "area_percent_of_strongest": "<1", "kinetic_energy_and_motion": "S 100%; stretches Mo–S"}, {"frequency_cm-1": 296, "symmetry": "E″", "area_percent_of_strongest": "<1", "kinetic_energy_and_motion": "S 100%; stretches W–S"}, {"frequency_cm-1": 297, "symmetry": "E′", "area_percent_of_strongest": "<1", "kinetic_energy_and_motion": "S 100%; stretches W–S"}, {"frequency_cm-1": 356, "symmetry": "E″", "area_percent_of_strongest": "<1", "kinetic_energy_and_motion": "S 74%, W 26%; stretches W–S"}, {"frequency_cm-1": 356, "symmetry": "E′", "area_percent_of_strongest": 100, "kinetic_energy_and_motion": "S 74%, W 26%; stretches W–S"}, {"frequency_cm-1": 385, "symmetry": "E′", "area_percent_of_strongest": 59, "kinetic_energy_and_motion": "S 60%, Mo 40%; stretches Mo–S"}, {"frequency_cm-1": 412, "symmetry": "A1′", "area_percent_of_strongest": 21, "kinetic_energy_and_motion": "S 100%; stretches Mo–S"}, {"frequency_cm-1": 425, "symmetry": "A1′", "area_percent_of_strongest": 69, "kinetic_energy_and_motion": "S 100%; stretches W–S"}, {"frequency_cm-1": 441, "symmetry": "A1′", "area_percent_of_strongest": "<1", "kinetic_energy_and_motion": "S 75%, W 25%; stretches W–S"}], "optical_modes_by_where_symmetry_allows_them": {"Raman": "4A1′ + 4E″", "infrared": "4A2″", "Raman and infrared": "4E′"}, "mean_electronic_permittivity": 10.49}, "structure": {"cell": {"a": 3.17, "c": 19.293}, "sites": [["W", "2g", 0, 0, 0.3231], ["Mo", "1c", "1/3", "2/3", 0], ["S", "2g", 0, 0, 0.0807], ["S", "2h", "1/3", "2/3", 0.2421], ["S", "2h", "1/3", "2/3", 0.404]], "relaxed_in": "r²SCAN+rVV10", "starting_structure": "a calculated one from the Alexandria database"}, "ground_state": {"method": "r²SCAN+rVV10", "program": "dft", "energy_above_hull_meV_per_atom": 8, "magnetic_order": "none"}, "notes_on_the_results": {"notes": ["Its lines under 50 cm⁻¹ aren't counted among the strongest, in the shares or in the efficiencies. They lie close to the laser's own line, and their areas go nearly as the inverse square of an unsure frequency. As calculated, and in percent of the strongest line above 50 cm⁻¹, those areas are 102 at 4, 12 at 25 and 5 at 33 cm⁻¹.", "The line at 425 cm⁻¹ is 69% as strong as the strongest, so the calculation's error could make them change places.", "For the three strongest lines above 50 cm⁻¹, the sites with at least 15% of the kinetic energy are: S3 (37%), S2 (37%) and W (26%) in the E′ line at 356 cm⁻¹; S2 (51%) and S3 (46%) in the A1′ line at 425 cm⁻¹; S1 (60%) and Mo (40%) in the E′ line at 385 cm⁻¹. An element's sites are numbered in the structure's order.", "With a least direct gap of only 1.58 eV in r²SCAN+rVV10, the Raman strengths are rough, and in our test a gap of 1.2 eV gave ZnO the wrong strongest line. They grow fast as a gap narrows, so any error in the gap shows in them, and a laser of 2.33 eV that is near the real gap, or above it, gives other strengths, by resonance.", "The lowest frequency is too near zero to tell whether the crystal would distort, since for such a vibration a real one under 20 cm⁻¹ can't be told from an imaginary one.", "The remaining notes are on the crystal's structure and ground state.", "In a separate calculation of its elastic constants at 0 K, a strain lowered the structure's energy, so it came out mechanically unstable. These values are for it undistorted.", "The crystal's relaxation moved far from the starting structure.", "At its size, the gap in r²SCAN+rVV10 is typically 20 to 40% too narrow, by our tests, and can be under half the real one."]}, "run_times": {"this_property": ["r²SCAN+rVV10 finite-difference Γ-point phonons with their ground state (9 atoms, 162 k-points): 18 s on 16 vCPUs (AMD EPYC).", "r²SCAN DFPT permittivity and Born charges with their ground state (9 atoms, 162 k-points, further k-points of its own for the field's response): 40 s on 16 vCPUs (Intel Xeon).", "r²SCAN DFPT Raman tensors and χ⁽²⁾ with their ground state (9 atoms, 98 k-points, 288-point k-mesh for the density and further k-points of its own for the field's response): 44 s on 16 vCPUs (AMD EPYC).", "Together these used 27 vCPU-minutes."]}}